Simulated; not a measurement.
{"formula": "MoFe11C4", "space_group": "P1", "property": "electric field gradients and quadrupole couplings", "method": {"name": "r²SCAN", "program": "dft", "known_error": "In our tests on 74 crystals, none a known magnet or with a U, 83 quadrupole couplings lay typically 10% from the measured ones, but small ones can be far off, and in four salts with nearly degenerate d orbitals Fe's Mössbauer splittings were mostly 1.6 to 3 times too large."}, "notes": ["The gradients are for atoms at rest. Vzz is the tensor's principal value of largest size. A coupling is the size of eQVzz/h, for the isotope's tabulated quadrupole moment Q (Stone, IAEA, INDC(NDS)-0833, 2021). A site's number counts its element's sites in the structure's order.", "The gradients are those of the magnetic state, whose order, uneven filling of the orbitals or slight distortion can give a site a gradient or an asymmetry that the structure's symmetry forbids. Where it makes a site's atoms differ, the largest is given. An NQR line leaves out the hyperfine field of that order, which would split it.", "The remaining notes are on the crystal's structure and ground state.", "r²SCAN puts the magnetic metals Cr, Fe and Co too low in energy beside many of their compounds, so one that has been made can seem unstable, most of all where that element is among its competing phases.", "r²SCAN can give a metal moments that are too large, or that the real one lacks, and can choose the wrong order."], "caution": "Some of these results are doubtful; see the notes after them.", "values": {"sites": {"Mo": {"Vzz_1e21_V_per_m2": 8.05, "asymmetry": 0.4, "Vzz_axis": "at 82° to its shortest bond (to C)", "isotope": "95Mo", "quadrupole_coupling_size_MHz": 4.28, "highest_NQR_line_MHz": 1.25}, "Fe1": {"Vzz_1e21_V_per_m2": 3.58, "asymmetry": 0.59}, "Fe2": {"Vzz_1e21_V_per_m2": -2.52, "asymmetry": 0.75}, "Fe3": {"Vzz_1e21_V_per_m2": 1.3, "asymmetry": 0.92}, "Fe4": {"Vzz_1e21_V_per_m2": 4.32, "asymmetry": 0.42}, "Fe5": {"Vzz_1e21_V_per_m2": 3.13, "asymmetry": 0.63}, "Fe6": {"Vzz_1e21_V_per_m2": 1.62, "asymmetry": 0.23}, "Fe7": {"Vzz_1e21_V_per_m2": 3.54, "asymmetry": 0.39}, "Fe8": {"Vzz_1e21_V_per_m2": -2.31, "asymmetry": 0.94}, "Fe9": {"Vzz_1e21_V_per_m2": 2.3, "asymmetry": 0.16}, "Fe10": {"Vzz_1e21_V_per_m2": 4.18, "asymmetry": 0.23}, "Fe11": {"Vzz_1e21_V_per_m2": 2.28, "asymmetry": 0.85}, "C1": {"Vzz_1e21_V_per_m2": -1.42, "asymmetry": 0.77}, "C2": {"Vzz_1e21_V_per_m2": -0.83, "asymmetry": 0.69}, "C3": {"Vzz_1e21_V_per_m2": -0.65, "asymmetry": 0.98}, "C4": {"Vzz_1e21_V_per_m2": -1.52, "asymmetry": 0.73}}}, "structure": {"cell": {"a": 4.641, "b": 5.209, "c": 6.648, "alpha": 90.18, "beta": 89.3, "gamma": 90.42}, "sites": [["Mo", "1a", 0, 0, 0], ["Fe", "1a", 0.0101, 0.7058, 0.6812], ["Fe", "1a", 0.0015, -0.0069, 0.3865], ["Fe", "1a", 0.1624, 0.4971, -0.0006], ["Fe", "1a", 0.1684, 0.2195, 0.6824], ["Fe", "1a", 0.1878, 0.4911, 0.3719], ["Fe", "1a", 0.5017, 0.8363, 0.8605], ["Fe", "1a", 0.5067, 0.1341, 0.1865], ["Fe", "1a", 0.5027, 0.8501, 0.4907], ["Fe", "1a", 0.6522, 0.3522, 0.8613], ["Fe", "1a", 0.663, 0.6278, 0.1781], ["Fe", "1a", 0.6867, 0.3513, 0.4934], ["C", "1a", 0.2823, 0.8018, 0.1869], ["C", "1a", 0.396, 0.5454, 0.6683], ["C", "1a", 0.7818, 0.0402, 0.6825], ["C", "1a", 0.8979, 0.3028, 0.1985]], "relaxed_in": "r²SCAN", "starting_structure": "a calculated one from the Alexandria database"}, "ground_state": {"method": "r²SCAN", "program": "dft", "energy_above_hull_meV_per_atom": 199, "magnetic_order": "ferromagnetic"}, "notes_on_the_results": {"notes": ["By Löwdin's projections, Mo's d orbitals hold 5.36 electrons, and dxy + dx²−y² − (dxz + dyz)/2 − dz² is −0.10, with z along the axis of Vzz. These counts move charge from anions to cations, so they compare only between sites with like neighbours, and to about 0.03 electron. A positive imbalance makes Vzz more positive, but uneven p orbitals, which aren't counted, often outweigh it.", "At Fe1, Fe2, Fe3, Fe4, Fe5, Fe6, Fe7, Fe8, Fe9, Fe10, Fe11, C1, C2, C3 and C4, a coarser mesh of k-points may change the gradient by up to a quarter, or by 0.04 × 10²¹ V/m² where it is small.", "Where the asymmetry is near 1, Vzz's sign and axis say little."]}, "run_times": {"this_property": ["r²SCAN single point with electric field gradients, 2 runs (16 atoms, spin-polarised): 6.9 min (540 k-points) and 9.8 min (1,120 k-points) on 16 vCPUs (Intel Xeon).", "r²SCAN single point (16 atoms, 540 k-points, spin-polarised): 7.4 min on 16 vCPUs (Intel Xeon).", "Together these used 6.4 vCPU-hours."]}}